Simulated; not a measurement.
{"series": "Permittivity and gap: perovskite BaMO₃ with 2 Nd for Ba and 1 Ba vacancy in 8 formula units, in the lowest arrangement found, stress-free", "what_changes": "M", "about": "These values are gathered from the members' own records, and the series may have further members that aren't given here. A pair of members is compared in the methods that have both. The methods disagree on it if two put it in opposite orders, each by more than any stated margin, and it's otherwise too close to tell if one is within that margin. Signs are counted likewise. A percentage is null where the mean size is within the margin. Agreement between methods doesn't show that they're right.", "quantities": [{"quantity": "1000 over the mean static permittivity", "methods_and_checks": [{"for": ["Ti"], "about": "DFT in VASP at 0 K, in small ordered cells, from structures that the learned potential PET-MAD proposed. Each functional has its own relaxations. A ferroelectric cell's permittivity is that of one frozen domain. So a dopant or strain that makes it more polar can lower it here, and yet raise it at room temperature, by bringing the Curie point nearer. No such permittivity has a check against measurements. Of the checks against measurements that bear on such cells, r²SCAN+rVV10 passed 2 and missed 3, as the members' records say. It missed the check of changes with doping and alloying. A doped cell is one arrangement in one shape of cell, either of which can decide the sign of a change."}, {"for": ["Zr"], "about": "DFT in VASP at 0 K, in small ordered cells, from structures that the learned potential PET-MAD proposed. Each functional has its own relaxations. A ferroelectric cell's permittivity is that of one frozen domain. So a dopant or strain that makes it more polar can lower it here, and yet raise it at room temperature, by bringing the Curie point nearer. No such permittivity has a check against measurements. Of the checks against measurements that bear on such cells, r²SCAN+rVV10 passed 2 and missed 1, as the members' records say. It missed the check of changes with doping and alloying. A doped cell is one arrangement in one shape of cell, either of which can decide the sign of a change."}], "members": [{"member": "Ti", "note": "As the cell repeats, its added Nd atoms form endless rows of sites under 4 Å apart. By formal charges, its ions' shifts give a polarisation in µC/cm² of 22.6 in r²SCAN+rVV10, 25.7 in PBEsol and 16.6 in the LDA. Its own record lists a doubt.", "r²SCAN+rVV10": 1.3, "PBEsol": 3.5, "LDA": 2.7}, {"member": "Zr", "note": "As the cell repeats, its added Nd atoms form endless rows of sites under 4 Å apart. By formal charges, its ions' shifts give a polarisation in µC/cm² of 14.5 in r²SCAN+rVV10, 16.4 in PBEsol and 16.3 in the LDA. Its own record lists a doubt.", "r²SCAN+rVV10": 28.0, "PBEsol": 27.3, "LDA": 29.1}], "agreement": {"margin": 0.4, "all methods": {"on_each_member's_sign": {"agree": 2, "disagree": 0}, "on_each_pair's_order": {"agree": 1, "disagree": 0}}, "PBEsol against r²SCAN+rVV10": {"on_each_member's_sign": {"agree": 2, "disagree": 0}, "on_each_pair's_order": {"agree": 1, "disagree": 0}, "mean_difference": 0.75, "mean_absolute_difference_as_percent_of_the_mean_size": 9.9, "mean_absolute_difference_in_changes_between_members_as_percent_of_their_mean_size": 10.9}, "LDA against r²SCAN+rVV10": {"on_each_member's_sign": {"agree": 2, "disagree": 0}, "on_each_pair's_order": {"agree": 1, "disagree": 0}, "mean_difference": 1.25, "mean_absolute_difference_as_percent_of_the_mean_size": 8.5, "mean_absolute_difference_in_changes_between_members_as_percent_of_their_mean_size": 1.1}}}, {"quantity": "the permittivity between fields of ±1 MV/cm along the most polarisable axis", "methods_and_checks": [{"for": ["Ti"], "about": "DFT in VASP at 0 K, in small ordered cells, from structures that the learned potential PET-MAD proposed. Each functional has its own relaxations. Of the checks against measurements that bear on such cells, r²SCAN+rVV10 passed none and missed 1, as the members' records say. A doped cell is one arrangement in one shape of cell, either of which can decide the sign of a change."}, {"for": ["Zr"], "about": "DFT in VASP at 0 K, in small ordered cells, from structures that the learned potential PET-MAD proposed. Each functional has its own relaxations. For such cells it has no check against measurements. A doped cell is one arrangement in one shape of cell, either of which can decide the sign of a change."}], "members": [{"member": "Ti", "note": "As the cell repeats, its added Nd atoms form endless rows of sites under 4 Å apart. Its own record lists a doubt.", "r²SCAN+rVV10": 206.0, "PBEsol": 183.0, "LDA": 204.0}, {"member": "Zr", "note": "As the cell repeats, its added Nd atoms form endless rows of sites under 4 Å apart. Its own record lists a doubt.", "r²SCAN+rVV10": 41.5, "PBEsol": 42.3, "LDA": 40.4}], "agreement": {"margin": 5.5, "all methods": {"on_each_member's_sign": {"agree": 2, "disagree": 0}, "on_each_pair's_order": {"agree": 1, "disagree": 0}}, "PBEsol against r²SCAN+rVV10": {"on_each_member's_sign": {"agree": 2, "disagree": 0}, "on_each_pair's_order": {"agree": 1, "disagree": 0}, "mean_difference": -11.1, "mean_absolute_difference_as_percent_of_the_mean_size": 9.6, "mean_absolute_difference_in_changes_between_members_as_percent_of_their_mean_size": 14.5}, "LDA against r²SCAN+rVV10": {"on_each_member's_sign": {"agree": 2, "disagree": 0}, "on_each_pair's_order": {"agree": 1, "disagree": 0}, "mean_difference": -1.55, "mean_absolute_difference_as_percent_of_the_mean_size": 1.3, "mean_absolute_difference_in_changes_between_members_as_percent_of_their_mean_size": 0.5}}}, {"quantity": "the gap, in eV", "methods_and_checks": ["DFT in VASP at 0 K, in small ordered cells, from structures that the learned potential PET-MAD proposed. Each functional has its own relaxations, but for the hybrids and any G₀W₀, which are on the r²SCAN+rVV10 structures. Of the checks against measurements that bear on such cells, HSE06 passed 1 and missed none, as the members' records say. A doped cell is one arrangement in one shape of cell, either of which can decide the sign of a change."], "members": [{"member": "Ti", "note": "As the cell repeats, its added Nd atoms form endless rows of sites under 4 Å apart. Its own record lists a doubt.", "r²SCAN+rVV10": 2.38, "PBEsol": 2.01, "LDA": 1.97, "HSE06": 3.5, "dielectric-dependent hybrid": 3.42}, {"member": "Zr", "note": "As the cell repeats, its added Nd atoms form endless rows of sites under 4 Å apart. Its own record lists a doubt.", "r²SCAN+rVV10": 4.04, "PBEsol": 3.53, "LDA": 3.54, "HSE06": 5.06, "dielectric-dependent hybrid": 5.4}], "agreement": {"margin": 0.02, "all methods": {"on_each_member's_sign": {"agree": 2, "disagree": 0}, "on_each_pair's_order": {"agree": 1, "disagree": 0}}, "PBEsol against r²SCAN+rVV10": {"on_each_member's_sign": {"agree": 2, "disagree": 0}, "on_each_pair's_order": {"agree": 1, "disagree": 0}, "mean_difference": -0.44, "mean_absolute_difference_as_percent_of_the_mean_size": 13.7, "mean_absolute_difference_in_changes_between_members_as_percent_of_their_mean_size": 8.4}, "LDA against r²SCAN+rVV10": {"on_each_member's_sign": {"agree": 2, "disagree": 0}, "on_each_pair's_order": {"agree": 1, "disagree": 0}, "mean_difference": -0.455, "mean_absolute_difference_as_percent_of_the_mean_size": 14.2, "mean_absolute_difference_in_changes_between_members_as_percent_of_their_mean_size": 5.4}, "HSE06 against r²SCAN+rVV10": {"on_each_member's_sign": {"agree": 2, "disagree": 0}, "on_each_pair's_order": {"agree": 1, "disagree": 0}, "mean_difference": 1.07, "mean_absolute_difference_as_percent_of_the_mean_size": 33.3, "mean_absolute_difference_in_changes_between_members_as_percent_of_their_mean_size": 6.0}, "dielectric-dependent hybrid against r²SCAN+rVV10": {"on_each_member's_sign": {"agree": 2, "disagree": 0}, "on_each_pair's_order": {"agree": 1, "disagree": 0}, "mean_difference": 1.2, "mean_absolute_difference_as_percent_of_the_mean_size": 37.4, "mean_absolute_difference_in_changes_between_members_as_percent_of_their_mean_size": 19.3}}}]}